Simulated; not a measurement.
{"property": "XPS core-level shifts at a defect", "host": "4H-SiC", "formula": "SiC", "space_group": "P6_3mc", "defect": "Be on a site of Si", "symbol": "Be_Si(-2)", "charge": -2, "series": ["Core-level shifts of the host's atoms around a guest on a site of Si in 4H-SiC"], "method": "Every value is calculated by DFT, and not measured, in the plane-wave PAW program VASP 6.6.1. The cell has 160 sites, on a lattice from r²SCAN in our DFT code, with one mean-value k-point, a cutoff of 410 eV and the PAW files Be_GW, C and Si_GW. The start is the lowest state of this charge in an earlier search of many sites, shapes and spins, in r²SCAN and HSE06. Its relaxation is in the meta-GGA r²SCAN, as a closed shell. That state's bonds, charges and core levels are used to choose at most three atoms, within 5.5 Å of the defect. On that structure, r²SCAN, the screened hybrid HSE06 and the GGA PBEsol give each one's binding energy as the difference of two total energies (ΔSCF), without and with a whole core hole. Its electron leaves the cell, the valence electrons relax, and the atoms and the other core electrons are held. The hole has no spin, and there is no spin–orbit coupling. Such an energy holds a constant of the PAW file, so only its shift is given, from a reference in the same supercell. Our own code aligns each cell with the perfect one by its far atoms' core levels, and takes out the potential of a charged defect's images, as Kumagai and Oba's point charges (Phys. Rev. B 89, 195205) in the crystal's calculated static permittivity. Bader charges are from critic2, with the smooth valence density summed in the whole density's basins, so they can differ from all-electron ones. The warm-ups start from neutral atoms' density, which in a charged cell draws a harmless warning from VASP's mixer (BRMIX).", "definitions": "A positive shift is to a higher binding energy. It's that between two peaks of one sample, with one Fermi level, in the limit of few defects. A defect that moves the Fermi level also moves all the peaks together, which isn't counted. A charged defect's own potential is counted, with no screening by free carriers or by a nearby defect of the other sign. The initial-state part is from the Kohn–Sham core level in the ground state, and the screening part is the rest, which is negative where the electrons screen the hole better than at the reference. The final state is the one that an SCF with a closed shell reached, and there are no satellites, widths or intensities. Few atoms lie beside a dilute defect, so a shift doesn't show that its peak could be seen. A small v is a vacancy.", "lab_check": "This method missed its lab check, whose mark was a mean miss of 25%. On 36 shifts of a host's atom with one or two known bonds changed, r²SCAN's mean miss was 0.63 eV, or 56% of the measured shifts' mean size (59% in HSE06 and 52% in PBEsol). Of the 34 that were measured at 0.3 eV or more, it gave 33 the right sign and 1 almost no shift, but it gave the smaller shift of Si–H in silicon the wrong sign. All are lines of O, C, Si, Ge or As, so no metal's line was checked, and none was measured at a lone defect in a bulk crystal. They are of the same bond at a surface, at an interface or in a film, where its strain, screening and charge differ. Our shift was too large in 13 of the 14 where our defect was charged (mostly O–H), and too small in 15 of the 22 where it was neutral. On 6 shifts between two forms of a guest, mostly in heavily doped or implanted samples, r²SCAN's mean miss was 2.55 eV (89%), with every sign right. Most of that miss is from two shifts in SiO₂ between forms of opposite charge, which it made about 2.5 times too large.", "known_error": "In our tests in r²SCAN, a cell about twice as large moved 35 shifts at 16 charged defects by a mean 0.02 eV (1.5% of their mean size) and at most 0.08, and 12 shifts at 6 neutral ones by a mean 0.04 eV (6%) and at most 0.15, at a deep defect in silicon. A cutoff of 600 eV with harder PAW files for the light elements moved 20 shifts by a mean 0.01 eV (0.7%). Like atoms' core levels in the perfect cells differ by up to 0.04 eV, and mostly by under 0.01, so a shift of under 0.1 eV means little. Searching 61 defects again, with three times the random moves, found a lower state at 7 of their 183 stable charges (4%).", "notes": ["Be's own line isn't given, as this defect is the reference for Be's other forms in this crystal.", "In our tests on a few gas molecules, the frozen core of this PAW file for Si made Si 2p shifts about 10% larger than all-electron ΔSCF's in PySCF with bonds to F or Cl, and about 20% with bonds to O."], "lines": [{"line": "C 1s", "atom": "C3", "which": "the C whose bonds the defect changes most, or one of several such, which is on or near a site of its own, 1.9 Å from the nearest part of the defect", "neighbours_in_r²SCAN": "3 Si at 1.83 to 1.84 Å and 1 Be at 1.90 Å", "Bader_charge_in_r²SCAN_e": -2.75, "against": "the line of C on the same kind of site in the perfect crystal", "shift_eV": {"r²SCAN": -1.76, "HSE06": -1.76, "PBEsol": -1.66}, "shift_from_the_mean_line_of_all_its_sites_eV": {"r²SCAN": -1.73, "HSE06": -1.74, "PBEsol": -1.64}, "agreement_between_methods": "The three methods agree on the sign. They span 0.10 eV, or 6% of their mean size.", "parts_in_r²SCAN_eV": {"initial_state": -1.75, "screening": -0.01}, "alignment_and_images_included_in_r²SCAN_eV": -0.73, "reference_sites_in_r²SCAN": [{"share": 0.5, "neighbours": "4 Si at 1.88 to 1.90 Å", "Bader_charge_e": -2.73, "shift_from_the_mean_eV": -0.03}, {"is_this_atom's": true, "share": 0.5, "neighbours": "4 Si at 1.89 Å", "Bader_charge_e": -2.73, "shift_from_the_mean_eV": 0.03}]}, {"line": "Si 2p", "atom": "Si6", "which": "of the Si at and around the defect, the one with the largest initial-state shift, which is on or near a site of its own, 3.0 Å from the nearest part of the defect", "neighbours_in_r²SCAN": "4 C at 1.83 to 1.91 Å", "Bader_charge_in_r²SCAN_e": 2.73, "against": "the line of Si on the same kind of site in the perfect crystal", "shift_eV": {"r²SCAN": -0.97, "HSE06": -0.98, "PBEsol": -0.94}, "shift_from_the_mean_line_of_all_its_sites_eV": {"r²SCAN": -0.95, "HSE06": -0.96, "PBEsol": -0.92}, "agreement_between_methods": "The three methods agree on the sign. They span 0.04 eV, or 4% of their mean size.", "parts_in_r²SCAN_eV": {"initial_state": -0.97, "screening": 0.0}, "alignment_and_images_included_in_r²SCAN_eV": -0.71, "reference_sites_in_r²SCAN": [{"share": 0.5, "neighbours": "4 C at 1.88 to 1.89 Å", "Bader_charge_e": 2.74, "shift_from_the_mean_eV": -0.02}, {"is_this_atom's": true, "share": 0.5, "neighbours": "4 C at 1.89 to 1.90 Å", "Bader_charge_e": 2.73, "shift_from_the_mean_eV": 0.02}]}], "structure_in_r²SCAN": {"shape": "One Be lies on a 4-fold site of Si, with 4 C at 1.90 to 1.91 Å. The site of Si that holds Be is of kind 2 of 2, which has 4 C at 1.89 to 1.90 Å in the perfect crystal.", "largest_force_eV_per_Å": 0.03, "triplet_above_the_closed_shell_at_this_structure_and_k_point_eV": 2.76, "nearest_and_most_shifted_atoms": {"columns": "atom, x, y and z (Å from the defect's middle), Bader charge (e), and initial-state shift (eV; C 1s and Si 2p) from its own site in the perfect crystal, or for one of the defect's own atoms from its reference", "rows": ["Be1 0.000 0.000 0.000 +1.64 –", "C2 -1.550 0.894 -0.635 -2.75 -1.75", "C3 0.001 -1.793 -0.635 -2.75 -1.75", "C4 1.554 0.895 -0.636 -2.75 -1.73", "C5 0.001 -0.001 1.912 -2.75 -1.73", "Si6 -1.532 2.619 -0.015 +2.73 -0.97", "Si7 -3.035 0.014 -0.015 +2.72 -0.96", "Si8 1.533 2.621 -0.015 +2.72 -0.96", "Si9 -1.504 0.867 2.492 +2.74 -0.95", "Si10 1.506 0.867 2.491 +2.73 -0.95", "Si11 0.001 -1.739 2.491 +2.74 -0.95", "Si12 3.038 0.014 -0.015 +2.72 -0.96", "Si13 -1.503 -2.640 -0.015 +2.72 -0.96", "Si14 -1.529 0.882 -2.473 +2.73 -0.94", "Si15 1.506 -2.640 -0.015 +2.73 -0.97", "Si16 1.534 0.883 -2.473 +2.73 -0.94"]}, "primitive_cell_Å": ["3.0779 0.0000 0.0000", "-1.5390 2.6655 0.0000", "0.0000 0.0000 10.0772"], "supercell_matrix": [[0, 4, 0], [2, -1, -1], [-5, -2, 0]], "nearest_image_Å": 12.3}, "run_times": ["r²SCAN relaxation in VASP, with core levels and a triplet's single point (160 atoms): 433 s on 16 vCPUs (AMD EPYC).", "r²SCAN relaxation of the perfect cell in VASP, with core levels and Bader charges (160 atoms): 369 s on 16 vCPUs (AMD EPYC).", "r²SCAN single point in VASP, and its Bader charges in critic2, 2 runs (160 atoms): 214 to 228 s each on 16 vCPUs (AMD EPYC, Intel Xeon).", "r²SCAN single points without a core hole and with each, in VASP, from a semilocal warm-up, 3 runs (160 atoms): 379 to 752 s each on 16 vCPUs (AMD EPYC, Intel Xeon).", "HSE06 single point without a core hole, in VASP, from a semilocal warm-up, 2 runs (160 atoms): 555 to 651 s each on 16 vCPUs (AMD EPYC).", "HSE06 single point with a core hole, in VASP, from a semilocal warm-up, 6 runs (160 atoms): 397 to 1,179 s each on 16 vCPUs (AMD EPYC, Intel Xeon).", "PBEsol single points without a core hole and with each, in VASP, from a semilocal warm-up, 3 runs (160 atoms): 191 to 275 s each on 16 vCPUs (AMD EPYC, Intel Xeon).", "PBEsol single point without a core hole, in VASP, from a semilocal warm-up (160 atoms): 72 s on 16 vCPUs (AMD EPYC)."]}